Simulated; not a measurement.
{"formula": "La3N2", "space_group": "R-3m", "property": "one free layer's structure and bands, and the energy to peel it off the crystal", "method": {"name": "r²SCAN+rVV10", "program": "dft", "known_error": "Layers with moments or a Hubbard U are all but untested against measurement, and in our tests of r²SCAN+rVV10 on others its exfoliation energies lay within the wide scatter of measurements for three crystals and 35% under the one measurement for a fourth, and of gapless layers only graphene has been compared, whose work function it put 0.3 eV too low."}, "notes": ["The layer's values leave out spin–orbit coupling.", "r²SCAN can give a metal moments that the real one lacks, so the layer's may be false, and so may the bands that it has with them.", "The layer was relaxed with about 14 Å of vacuum between its images, keeping its symmetry, and wasn't tested for distortions or unstable vibrations. Its cell is converged to about 0.3% by its stress, with any steps made between relaxations in fixed cells.", "The space group and the ground state are the bulk crystal's, as are the sizes of the errors in the later notes, though their warnings about the method hold for the layer too."], "caution": "Some of these results are doubtful; see the notes after them.", "structure": {"free_layer": {"layer_group_in_its_standard_setting": "p-3m1", "cell": {"a": 3.696, "b": 3.696, "gamma": 120.0}, "columns": ["element", "x", "y", "height_Å"], "atoms": [["La", 0.3333, 0.6667, -2.852], ["La", 0.0, 0.0, 0.0], ["La", 0.6667, 0.3333, 2.852], ["N", 0.6667, 0.3333, -1.702], ["N", 0.3333, 0.6667, 1.702]], "relaxed_in": "r²SCAN+rVV10"}, "bulk_crystal": {"cell": {"a": 3.68, "c": 29.122}, "sites": [["La", "3a", 0, 0, 0], ["La", "6c", 0, 0, 0.2329], ["N", "6c", 0, 0, 0.3902]], "relaxed_in": "r²SCAN+rVV10", "starting_structure": "a calculated one from the Alexandria database"}}, "values": {"exfoliation_energy_meV_per_Å2": 90.0, "exfoliation_energy_meV_per_atom": 211, "exfoliation_energy_from_a_better_stacking_meV_per_Å2": 90.9, "layer_band_gap_eV": 0.0, "layer_states_at_fermi_level_per_eV_per_atom": 0.7, "layer_work_function_eV": 3.64, "layer_magnetic_order": "ferromagnetic", "layer_net_moment_μB_per_formula_unit": 0.16, "layer_thickness_between_outermost_nuclei_Å": 5.7, "layer_strain_when_freed_percent": 0.4, "layer_spacing_in_the_crystal_Å": 9.71, "shortest_contact_between_layers_Å": 4.4}, "ground_state": {"method": "r²SCAN+rVV10", "program": "dft", "energy_above_hull_meV_per_atom": 9, "magnetic_order": "none"}, "notes_on_the_results": {"notes": ["Those differ slightly, which adds to the error of any difference between the runs, and can by itself fail a check.", "By an estimate from runs of rigid layers, the crystal would gain 0.9 meV/Å² by sliding its layers to another stacking.", "Unlike the crystal, the free layer has moments, from a start with parallel spins, which alone was tried.", "The shortest contact between the crystal's layers is La–La, which may be partly a chemical bond, unlike those in the van der Waals crystals of our tests.", "The remaining notes are on the crystal's structure and ground state.", "Another structure of this formula, one from OQMD in space group P-3m1, lies 5 meV per atom below the crystal."]}, "run_times": {"this_property": ["r²SCAN+rVV10 single point, 6 runs (5 atoms, 1,575 k-points): 16 to 42 s each on 4 vCPUs, summing to 3.1 min.", "r²SCAN+rVV10 single point, 7 runs (5 atoms, 1,575 k-points): 19 to 23 s each on 16 vCPUs (AMD EPYC), summing to 2.3 min.", "r²SCAN+rVV10 single point, 4 runs (5 atoms, 225 k-points, cell with vacuum): from 14 s to 3.0 min (spin-polarised) on 4 vCPUs, summing to 6.6 min.", "r²SCAN+rVV10 relaxation in a fixed cell, 4 runs (5 atoms, 225 k-points, spin-polarised, cell with vacuum): from 60 s (5 steps) to 2.9 min (7 steps) on 16 vCPUs (AMD EPYC), summing to 6.8 min.", "r²SCAN+rVV10 single point with band energies (5 atoms, 225 k-points, bands at 115 k-points, spin-polarised, cell with vacuum): 23 s on 16 vCPUs (AMD EPYC).", "Together these used 3.2 vCPU-hours."]}}